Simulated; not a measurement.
{"material": "amorphous SiO₂/largely crystalline HfO₂ with an oxide layer of 50% Ga and 50% Lu", "family": "dipole layers between amorphous silica and largely crystalline hafnia", "design": {"dopant": "Ga", "codopant": "Lu", "share": 50}, "added_cations_1e14_per_cm2": {"Ga": 3.63, "Lu": 3.63}, "method": "Learned potentials made this structure. NEP89 quenched the two films, and PET-MAD relaxed them, and then, with every mass set to 25 u, melted the middle of the stack at 5000 K, held it at 3200 K for 4.5 ps, cooled it to 1400 K in 9 ps and then to 100 K, and relaxed it. r²SCAN at 500 eV (PAW, Γ point, dipole correction) then relaxed it for up to 12 steps, towards 0.12 eV/Å. Atoms tagged 0 stayed where the potentials put them, and those tagged 2 moved as one body. The undoped stacks' and crystalline oxides' values were calculated beforehand in the DFT code, with the same PAW files. A threshold shift is the vacuum step of a blank, which is the same stack with a layer of HfO₂, less this stack's.", "check_against_measurements": "This method missed its check: for six elements, differences between mean shifts were 0.32 V off, where 0.25 was allowed and predicting no change gives 0.44. That supports a large change's direction, and not its size. The other quantities are unchecked. No measured shift was compared for Ga. No measured shift was compared for Lu.", "limits": "There is no silicon channel, gate metal or fixed charge, and the layer was put at the interface by hand. The potentials have no explicit long-range electrostatics. PET-MAD's energies favour large dipoles more than r²SCAN's do, so it probably exaggerates differences between layers. The slab's free faces can set its gap. The melt's height is fixed by an assumed volume for each oxide, which the added thickness mostly repeats.", "note": "This is one small glass. Its step scatters from glass to glass by 0.6 to 1.2 V, depending on the layer, so only the mean of many is a prediction. A state's shares are as the DFT code divides it among the atoms, and another division would give other shares.", "zero_of_the_shifts": "The blank only adds HfO₂ to HfO₂, which should shift nothing, yet its vacuum step lies 0.26 ± 0.05 V from that of the stack with no layer, for an unknown cause. So the zero of these shifts is unsure by about that much, and those from the blank were mostly more negative than the measured ones.", "threshold_shift_of_all_cells_V": {"mean": 0.022, "standard_error": 0.071, "cells": 127, "mean_from_the_stack_with_no_layer": 0.288}, "r2SCAN": {"vacuum_step_hafnia_less_silica_eV": -1.862, "slab_gap_eV": 3.54, "highest_filled_state_shares": {"Si": 0.04, "O": 0.92, "Hf": 0.0, "Ga": 0.0, "Lu": 0.05}, "lowest_empty_state_shares": {"Si": 0.0, "O": 0.42, "Hf": 0.57, "Ga": 0.0, "Lu": 0.0}, "threshold_shift_V": 0.246, "largest_force_left_eV_per_angstrom": 0.086, "dopants": {"Ga": {"effective_coordination_number": 4.17, "oxygen_bond_angstrom": 1.866, "share_of_its_oxygens_on_Si": 0.27, "share_of_its_oxygens_on_Hf": 0.8}, "Lu": {"effective_coordination_number": 4.84, "oxygen_bond_angstrom": 2.186, "share_of_its_oxygens_on_Si": 0.37, "share_of_its_oxygens_on_Hf": 0.68}}, "Si_O_Si_bridges": 43, "oxygens_on_one_Si": 10, "O_O_bonds": 0}, "structure_from_the_learned_potentials": {"cell_angstrom": [10.5, 10.5, 29.0], "elements": "Si O Si O O O O O O Si O O O O Si Si O Si O Si O O O O Si O Si Si O O Si O O Si Si Si O O O Si O Si O O O Si Si Si Si O O O O O O O O O O O Si Si O O Si O O Si O O O O Hf O O O O O O O O O O O Hf Hf Hf O Hf O O O O O Hf Hf O O Hf O Hf O O O Hf O O O O Hf Hf O O Hf O O O O Hf Hf O O Hf Hf O O Hf O O Hf O O O Hf Hf O O O Hf O Hf O Hf O Ga O O O Lu O O O Lu Lu O Ga O O O Ga Lu O O Ga", "tags": "11101010110010101110000110000110000010011010110111100110111000100001110011112122211211121222111221212222121122212221211121121112211112211221222211111111111111111111", "positions_angstrom": [[2.629, 10.461, 11.265], [9.794, 1.369, 10.256], [2.504, 6.678, 13.397], [9.895, 1.526, 6.353], [5.179, 2.995, 12.943], [2.95, 8.216, 5.631], [1.682, 9.681, 12.28], [3.954, 6.67, 9.056], [7.875, 1.24, 12.093], [9.427, 3.132, 13.774], [7.539, 0.433, 5.585], [5.524, 9.154, 5.556], [1.472, 6.854, 12.127], [8.316, 4.594, 7.997], [6.807, 8.945, 11.072], [4.426, 3.384, 8.879], [2.622, 3.171, 12.658], [7.269, 4.34, 9.188], [0.293, 3.994, 14.008], [0.412, 2.685, 6.896], [1.203, 8.597, 7.542], [1.874, 0.763, 8.52], [1.94, 2.366, 6.48], [7.281, 5.666, 10.071], [8.1, 6.247, 11.344], [10.326, 4.081, 6.331], [7.068, 9.426, 6.026], [8.041, 10.284, 8.626], [0.317, 2.795, 8.525], [5.574, 8.338, 10.207], [1.902, 3.751, 13.989], [9.375, 7.399, 7.576], [2.1, 6.208, 7.125], [9.219, 7.242, 5.959], [4.06, 9.236, 6.286], [2.875, 1.327, 7.33], [8.175, 3.743, 14.699], [3.12, 4.274, 8.55], [8.546, 5.795, 5.634], [8.647, 2.2, 11.102], [3.854, 0.843, 11.962], [1.636, 7.568, 6.352], [7.997, 7.849, 11.198], [5.764, 4.244, 8.526], [7.695, 3.076, 10.113], [3.958, 2.468, 11.955], [8.265, 1.59, 6.462], [4.22, 8.315, 9.351], [0.567, 6.71, 10.749], [4.331, 3.04, 10.486], [7.491, 10.093, 10.101], [0.289, 7.352, 5.426], [3.415, 0.221, 6.287], [9.712, 5.956, 11.204], [3.197, 9.32, 10.203], [9.588, 9.929, 8.29], [9.352, 3.231, 12.169], [1.73, 1.272, 10.789], [6.502, 9.416, 12.56], [7.849, 1.303, 8.04], [10.303, 8.498, 8.34], [2.657, 5.803, 8.6], [1.471, 5.865, 9.706], [7.112, 9.356, 7.658], [8.732, 4.411, 6.453], [4.313, 8.902, 7.837], [8.168, 8.371, 5.425], [0.755, 1.54, 9.51], [2.334, 5.285, 14.277], [0.14, 8.055, 9.888], [4.19, 2.051, 7.976], [7.878, 3.098, 5.96], [2.419, 8.615, 16.548], [2.914, 8.56, 18.801], [9.305, 0.277, 16.844], [4.921, 4.008, 15.459], [0.817, 4.341, 23.574], [9.539, 1.66, 14.513], [4.318, 4.342, 23.574], [0.818, 9.591, 23.575], [9.57, 1.932, 21.565], [4.387, 0.57, 19.825], [1.807, 10.164, 15.225], [7.818, 9.59, 23.574], [5.569, 7.515, 16.502], [9.141, 3.531, 19.804], [0.475, 5.04, 16.776], [4.32, 9.59, 23.574], [2.73, 6.531, 18.836], [6.069, 9.908, 21.755], [6.067, 1.934, 21.565], [9.57, 9.907, 21.754], [6.466, 6.592, 17.943], [9.958, 4.895, 18.514], [8.37, 2.216, 16.449], [2.568, 8.44, 23.145], [4.315, 7.15, 23.512], [4.426, 9.301, 16.494], [9.569, 3.19, 23.147], [6.438, 6.277, 15.201], [4.319, 5.775, 22.044], [7.821, 4.341, 23.575], [7.821, 7.149, 23.515], [4.32, 1.9, 23.522], [6.163, 4.941, 19.01], [2.568, 4.659, 21.756], [0.69, 0.37, 19.953], [2.313, 4.661, 17.63], [9.569, 4.654, 21.752], [6.069, 3.19, 23.148], [9.569, 8.439, 23.146], [7.771, 0.453, 19.934], [0.819, 7.148, 23.519], [4.32, 0.528, 22.049], [2.563, 7.186, 21.561], [4.386, 5.711, 19.729], [0.819, 1.9, 23.52], [1.068, 7.057, 17.36], [3.641, 3.15, 16.931], [9.672, 6.79, 19.386], [2.57, 1.938, 21.567], [7.242, 3.279, 19.791], [9.461, 0.056, 18.909], [2.569, 3.192, 23.149], [9.212, 8.525, 18.531], [0.975, 6.224, 19.959], [2.491, 0.044, 19.133], [6.07, 4.658, 21.757], [6.07, 7.183, 21.563], [6.056, 1.61, 19.389], [8.036, 5.654, 19.931], [9.693, 9.143, 14.294], [6.751, 1.118, 17.586], [7.82, 0.525, 22.047], [0.818, 5.777, 22.045], [9.4, 2.087, 18.551], [5.013, 3.254, 18.491], [7.819, 1.899, 23.517], [0.82, 0.527, 22.048], [7.436, 3.995, 17.235], [7.821, 5.774, 22.045], [9.572, 7.183, 21.563], [6.069, 8.44, 23.145], [2.57, 9.911, 21.758], [5.446, 2.409, 14.674], [6.989, 9.053, 16.048], [2.206, 2.891, 15.337], [3.702, 6.895, 16.951], [9.056, 8.52, 16.246], [4.475, 1.452, 15.918], [6.897, 1.255, 15.026], [4.06, 6.675, 13.032], [5.542, 5.294, 13.512], [7.972, 10.447, 13.616], [2.531, 1.647, 17.84], [0.978, 9.281, 13.848], [10.195, 3.216, 16.494], [2.003, 7.78, 14.526], [9.29, 6.262, 16.176], [5.786, 0.122, 16.298], [0.941, 1.241, 16.293], [1.204, 9.939, 17.616], [7.371, 5.664, 12.642], [7.796, 5.208, 15.88]]}, "structure_after_r2SCAN": {"cell_angstrom": [10.5, 10.5, 29.0], "elements": "Si O Si O O O O O O Si O O O O Si Si O Si O Si O O O O Si O Si Si O O Si O O Si Si Si O O O Si O Si O O O Si Si Si Si O O O O O O O O O O O Si Si O O Si O O Si O O O O Hf O O O O O O O O O O O Hf Hf Hf O Hf O O O O O Hf Hf O O Hf O Hf O O O Hf O O O O Hf Hf O O Hf O O O O Hf Hf O O Hf Hf O O Hf O O Hf O O O Hf Hf O O O Hf O Hf O Hf O Ga O O O Lu O O O Lu Lu O Ga O O O Ga Lu O O Ga", "tags": "11101010110010101110000110000110000010011010110111100110111000100001110011112122211211121222111221212222121122212221211121121112211112211221222211111111111111111111", "positions_angstrom": [[2.734, 10.582, 11.207], [9.857, 1.31, 10.239], [2.499, 6.746, 13.398], [9.895, 1.526, 6.353], [5.514, 2.996, 12.808], [2.95, 8.216, 5.631], [1.742, 9.788, 12.162], [3.954, 6.67, 9.056], [7.944, 1.214, 12.034], [9.61, 3.117, 13.524], [7.539, 0.433, 5.585], [5.524, 9.154, 5.556], [1.488, 6.926, 12.131], [8.316, 4.594, 7.997], [6.849, 8.917, 11.033], [4.426, 3.384, 8.879], [3.037, 3.449, 12.652], [7.264, 4.299, 9.168], [0.584, 3.744, 13.541], [0.412, 2.685, 6.896], [1.203, 8.597, 7.542], [1.874, 0.763, 8.52], [1.94, 2.366, 6.48], [7.301, 5.578, 10.118], [8.179, 6.25, 11.294], [10.326, 4.081, 6.331], [7.068, 9.426, 6.026], [8.041, 10.284, 8.626], [0.317, 2.795, 8.525], [5.599, 8.288, 10.212], [2.116, 3.828, 13.909], [9.375, 7.399, 7.576], [2.1, 6.208, 7.125], [9.219, 7.242, 5.959], [4.06, 9.236, 6.286], [2.875, 1.327, 7.33], [8.469, 3.826, 14.518], [3.12, 4.274, 8.55], [8.546, 5.795, 5.634], [8.655, 2.16, 10.992], [3.949, 0.922, 11.979], [1.636, 7.568, 6.352], [8.059, 7.84, 11.058], [5.764, 4.244, 8.526], [7.656, 2.978, 10.015], [4.205, 2.526, 11.935], [8.265, 1.59, 6.462], [4.249, 8.319, 9.342], [0.607, 6.744, 10.738], [4.455, 3.048, 10.453], [7.467, 10.112, 10.09], [0.289, 7.352, 5.426], [3.415, 0.221, 6.287], [9.777, 5.955, 11.172], [3.303, 9.42, 10.178], [9.588, 9.929, 8.29], [9.32, 3.283, 11.962], [1.853, 1.434, 10.763], [6.598, 9.349, 12.547], [7.849, 1.303, 8.04], [10.303, 8.498, 8.34], [2.657, 5.803, 8.6], [1.501, 5.871, 9.724], [7.112, 9.356, 7.658], [8.732, 4.411, 6.453], [4.313, 8.902, 7.837], [8.168, 8.371, 5.425], [0.803, 1.573, 9.508], [2.128, 5.425, 14.387], [0.174, 8.078, 9.885], [4.19, 2.051, 7.976], [7.878, 3.098, 5.96], [2.721, 8.799, 16.415], [3.313, 8.72, 18.606], [9.673, 0.412, 16.66], [5.182, 4.141, 15.28], [1.331, 4.554, 23.326], [9.696, 1.691, 14.336], [4.833, 4.555, 23.326], [1.332, 9.804, 23.327], [10.084, 2.145, 21.317], [4.885, 0.76, 19.6], [2.063, 10.351, 15.096], [8.332, 9.802, 23.326], [5.884, 7.684, 16.298], [9.698, 3.667, 19.561], [0.892, 5.23, 16.494], [4.834, 9.803, 23.326], [3.205, 6.668, 18.661], [6.583, 10.12, 21.507], [6.581, 2.147, 21.317], [10.084, 10.12, 21.506], [6.859, 6.843, 17.721], [10.447, 5.024, 18.28], [8.721, 2.352, 16.227], [3.082, 8.653, 22.897], [4.829, 7.363, 23.264], [4.716, 9.484, 16.329], [10.084, 3.403, 22.899], [6.685, 6.397, 15.035], [4.833, 5.988, 21.796], [8.335, 4.554, 23.327], [8.335, 7.361, 23.267], [4.834, 2.113, 23.274], [6.711, 5.143, 18.747], [3.082, 4.872, 21.508], [1.187, 0.598, 19.763], [2.714, 4.862, 17.458], [10.084, 4.867, 21.504], [6.583, 3.403, 22.9], [10.084, 8.652, 22.898], [8.283, 0.692, 19.697], [1.333, 7.361, 23.271], [4.834, 0.741, 21.801], [3.077, 7.399, 21.313], [4.879, 5.907, 19.498], [1.334, 2.112, 23.272], [1.309, 7.23, 17.272], [4.01, 3.327, 16.856], [10.212, 6.946, 19.076], [3.085, 2.15, 21.319], [7.796, 3.47, 19.528], [9.973, 0.203, 18.708], [3.083, 3.405, 22.901], [9.611, 8.708, 18.361], [1.472, 6.353, 19.748], [2.977, 0.208, 18.982], [6.584, 4.87, 21.509], [6.584, 7.396, 21.315], [6.538, 1.837, 19.177], [8.531, 5.884, 19.668], [9.898, 9.215, 14.181], [7.15, 1.283, 17.381], [8.334, 0.738, 21.799], [1.332, 5.99, 21.797], [9.984, 2.24, 18.288], [5.458, 3.455, 18.326], [8.333, 2.111, 23.269], [1.334, 0.74, 21.8], [7.783, 4.216, 17.009], [8.335, 5.987, 21.797], [10.086, 7.396, 21.315], [6.583, 8.653, 22.897], [3.084, 10.124, 21.51], [5.725, 2.513, 14.555], [7.281, 9.221, 15.83], [2.512, 3.045, 15.262], [4.006, 7.073, 16.731], [9.326, 8.649, 16.134], [4.773, 1.618, 15.849], [7.148, 1.368, 14.881], [4.036, 6.571, 13.044], [5.67, 5.332, 13.425], [8.114, 10.413, 13.542], [2.907, 1.84, 17.735], [1.158, 9.458, 13.779], [10.535, 3.437, 16.188], [2.15, 7.936, 14.471], [9.639, 6.396, 15.939], [6.082, 0.284, 16.168], [1.283, 1.441, 16.227], [1.564, 10.127, 17.523], [7.534, 5.748, 12.655], [8.142, 5.366, 15.581]]}, "run_times": ["melt and quench of 2 cells with the learned potential PET-MAD, 64 runs (164 atoms): 2,019 to 6,539 s each on 4 vCPUs (AMD EPYC, Intel Xeon).", "r²SCAN relaxation, 128 runs (164 atoms): 152 to 1,283 s each on 16 vCPUs (AMD EPYC, Intel Xeon).", "HSE06 single point, 3 runs (164 atoms): 629 to 732 s each on 16 vCPUs (AMD EPYC)."]}